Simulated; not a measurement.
{"formula": "Sr9Cu2Zn4O14", "space_group": "C2/m", "property": "point defect", "of": {"defect": "Cu vacancy"}, "method": {"name": "HSE06 supercell at one k-point, with the atoms held where r²SCAN left them after a search in PBEsol, and corrected for its size", "program": "VASP 6.6.1, with our DFT code for the band gap and the permittivities, and pydefect 0.10.1 for the correction", "known_error": "This sort of defect wasn't checked systematically, but donors' levels deeper than 0.1 eV were 0.3 eV from measured ones on average, and anion vacancies' 0.5 eV; it binds localised holes less deeply than our study in r²SCAN, by up to 2 eV in the widest gaps."}, "notes": ["Charges from +1 to −1 were calculated, in a supercell of 87 atoms whose images lie 10.8 Å apart. There, at one mean-value k-point, away from Γ, VASP relaxed eight defect structures with PBEsol, and then, with r²SCAN, the best at each charge that the defect held. A relaxation stops, often at its first step in the second functional, once it is predicted to gain under 4 meV more in the first or 8 meV in the second, and that gain is counted. One that runs out of steps may have up to 50 meV left. The size correction (after Kumagai and Oba) uses a static permittivity of 12.0 to 13.2 by axis.", "Only the nearest neighbours are listed, so longer bonds may be left out.", "The remaining notes are on the crystal's structure and ground state.", "r²SCAN binds monovalent Cu in oxides too weakly against divalent Cu and the metal, by about 0.1 eV for each Cu atom in our test against measurement. So it makes Cu₂O unstable against CuO and Cu, though the real one is stable.", "r²SCAN puts Cu's and Ag's filled d levels too high, so such a compound's gap is typically 0.8 to 1.5 eV too narrow, and can close."], "caution": "Some of these results are doubtful; see the notes after them.", "structure": {"cell": {"a": 22.109, "b": 3.614, "c": 11.298, "beta": 98.62}, "sites": [["Sr", "2a", 0, 0, 0], ["Sr", "4i", 0.0096, 0, 0.3087], ["Sr", "4i", 0.1866, 0, 0.3977], ["Sr", "4i", 0.1862, 0, 0.7251], ["Sr", "4i", 0.1934, 0, 0.0703], ["Cu", "4i", 0.3933, 0, 0.1238], ["Zn", "4i", 0.3899, 0, 0.7972], ["Zn", "4i", 0.3975, 0, 0.4616], ["O", "4i", 0.0811, 0, 0.5906], ["O", "4i", 0.0936, 0, 0.1437], ["O", "4i", 0.2974, 0, 0.7689], ["O", "4i", 0.3033, 0, 0.4297], ["O", "4i", 0.3095, 0, 0.0986], ["O", "4i", 0.4114, 0, 0.6355], ["O", "4i", 0.4748, 0, 0.1497]], "relaxed_in": "r²SCAN", "starting_structure": "a measured one from the Crystallography Open Database"}, "values": {"host_band_gap_eV": 3.63, "stable_charges": [1, 0, -1], "transition_levels": [{"charges": "+1/0", "above_valence_band_eV": 0.94, "below_conduction_band_eV": 2.69}, {"charges": "0/-1", "above_valence_band_eV": 0.97, "below_conduction_band_eV": 2.66}]}, "ground_state": {"method": "r²SCAN", "program": "our DFT code", "energy_above_hull_meV_per_atom": 2, "magnetic_order": "none"}, "notes_on_the_results": {"notes": ["VASP then ran HSE06 on three of the defect's structures and on the perfect cell, with the atoms held. Those are the states that were stable in r²SCAN or might become so, and the hybrid hasn't tested any other charge. The valence-band top is the perfect cell's highest level, moved by r²SCAN's step from its k-point to the true top, and the gap of 3.6 eV is HSE06's by our DFT code.", "As the Fermi level rises through the gap, the defect's charge goes from +1 to 0, then −1. (+1/0) lies 0.94 eV above the valence-band top and 2.69 eV below the conduction-band bottom. (0/−1) lies 0.97 eV above the valence-band top and 2.66 eV below the conduction-band bottom.", "Counting from the valence-band top, the study from r²SCAN's energies, in the same gap, has (+1/0) at 0.80 eV; (0/−1) at 0.91 eV. That study's energy at a charge of 0 isn't plain r²SCAN's, whose self-interaction tends to spread a carrier. The trapped hole's energy is taken from its orbital, as calculated in the same structure without that carrier.", "At a charge of −1, its 2 nearest O (at first 1.78 to 1.83 Å away) move by 0.1 to 0.5 Å outwards. At a charge of 0, with one unpaired electron and 78% of the atoms' spin on one O, its 2 nearest O (at first 1.78 to 1.83 Å away) move by 0.1 to 0.4 Å outwards. At a charge of +1, one O atom nearby moves 2.5 Å, into the empty site, and then has 1 O at 1.49 Å.", "At a charge of +1, HSE06 leaves a force of 0.7 eV/Å, net of any in the perfect cell, on an atom, so that state might gain up to some tenths of an eV by relaxing. With self-interaction taken out, the study in r²SCAN traps a hole 0.91 eV from the valence-band top, at a charge of 0. Methods can differ by half an eV or more on such a carrier, even on one structure.", "The charge 0 is stable by only 0.02 eV, which is within this method's error, so it may not be stable at all. HSE06 often makes so wide a gap too narrow, by a few tenths of an eV or, in the widest, by over 2 eV, so levels may lie further from one edge or both than is given, and one just inside the true gap may be missed."]}, "run_times": {"this_property": ["Our DFT code, r²SCAN single point (29 atoms, 40 k-points): 28 s on 4 vCPUs (AMD EPYC).", "Our DFT code, HSE06 single point with band energies (29 atoms, 40 k-points, bands at 2 k-points): 4.3 min on 32 vCPUs (AMD EPYC).", "Our DFT code, r²SCAN single point with band energies (29 atoms, 60 k-points, bands at 4 k-points): 11 s on 16 vCPUs (AMD EPYC).", "Our DFT code, r²SCAN DFPT Γ-point phonons, permittivity and Born charges with their ground state (29 atoms, 40 k-points, further k-points of its own for the field's response): 3.1 min on 16 vCPUs (AMD EPYC).", "pydefect, finite-size charge corrections, 15 runs: 2 to 5 s each on 4 vCPUs, summing to 39 s.", "Its runs, timed or not, include those on the perfect crystal, and the semilocal search for the defect's structures."]}}